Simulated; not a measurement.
{"property": "core-level binding energies and their shifts (XPS)", "surface": "α-cristobalite SiO₂(101) with 2.4 OSiMe₃ and 2.4 OH per nm²", "species": "Hf(MeCp)2Me(OMe) (methoxo(methyl)bis(methylcyclopentadienyl)hafnium), adsorbed whole. No atom of it is within bonding distance of the surface, and it has no ordinary hydrogen bond.", "structure_from": "r²SCAN+rVV10 in our DFT code relaxed it, after a search with a learned potential. It's the lowest structure found in which the adsorbate stays whole, and its reactions, which may lead lower, weren't searched for. In that functional it lies at -0.75 eV from the clean slab and the free adsorbate.", "series": ["Core levels after adsorption of compounds of Hf on α-cristobalite SiO₂(101) with 2.4 OSiMe₃ and 2.4 OH per nm², changing the ligands", "Core levels after adsorption of Hf(MeCp)2Me(OMe) on the metals, nitrides and oxides that meet in selective deposition, changing the surface"], "slab": "The slab was cut from the bulk crystal, with two sheets of tetrahedra. Its lowest layers are held at the bulk's places, and their cut bonds are capped with H. Its top was annealed with the learned potential PET-MAD-S 1.6, and r²SCAN+rVV10 then chose among several forms. SiMe₃ took the place of H in half of the silanols. Here its cell has 65 O, 36 Si, 68 H, 26 C and Hf in all, on 1.63 nm², which makes 0.61 of the added species per nm². The groups are crowded, and this is one of several ways to place them.", "definition": "A binding energy is the energy that takes one electron out of that atom's core shell, with the other electrons relaxed and the nuclei held, as in the main line of an X-ray photoelectron spectrum (XPS). It counts from the clean face's vacuum level, with the substrate's own lines held where they are on the clean face, as spectra are aligned in practice. A measured spectrum counts from the sample's Fermi level, and so lies several eV lower, so it's the distances between the lines here, the substrate's included, that compare with one. A shift is this line less the other, so that a positive one is a higher binding energy. Its initial-state part is the change in the depth of the shell's Kohn–Sham level without a hole, and its final-state part is the rest, which is negative where the hole is better screened. Satellites, multiplets and vibrations are left out.", "method": "Plane-wave PAW DFT in VASP 6.6.1, in r²SCAN, HSE06 and PBEsol, all on that one structure, with a cutoff of 450 eV, real-space projectors, Gaussian smearing of 0.05 eV, the Γ point, and the Coulomb kernel cut off across the vacuum. The PAW files are O, Si_GW, H, C and Hf_sv_GW. Each energy is the difference of two self-consistent total energies, with and without the hole (ΔSCF). The hole is spherical and has no spin, and the rest of the core is frozen. The runs have no spin. The electron leaves the slab. Our own classical correction turns the thin slab, with a hole in every cell, into a thick solid with one hole. It treats the hole as a charge in a layered dielectric (after Komsa and Pasquarello, Phys. Rev. Lett. 110, 095505, 2013), whose permittivity is the slab's own answer to a field in r²SCAN. With a hole the bands' fillings are held, with few or no empty bands, so VASP's warnings of too few bands and of their order are expected. The energy is minimised until a step gains under 3 meV, or for at most 16 steps (twice, if those still gain over 30), in PBEsol from the ground state's orbitals, and then in each other functional from the last one's. That aims at the state which grows out of the ground state, though where the hole pulls an empty level down, electrons can drift into it. Charges are Bader's, from critic2, and count the hole's own. They're only a rough guide to a shift, since a hole makes its atom's basin swell, and the border between two atoms of one element moves easily. So a species' gain of Bader electrons overstates what the hole draws from the slab, most of all where its atom is bonded to the surface. A bond here is a distance within about 0.4 Å of the sum of two covalent radii.", "scale": "The calculation gives only differences, so each functional is made to match one measured line of each element, which no shift depends on: Hf 4f7/2 at 14.2 eV from the Fermi level in hafnium (as given by the X-Ray Data Booklet), with HSE06 made to match r²SCAN on HfCl4 gas instead; O 1s at 539.9 eV in H2O gas (as given by Ozaki et al., 2016); C 1s at 290.84 eV in CH4 gas (as given by Wang and Chong, 2025); Si 2p3/2 at 107.1 eV in SiH4 gas (our estimate from the 107.3 eV that Ozaki et al., 2016 give for Si 2p, which we take for the doublet's centre). ", "known_errors": "Our lab check was on OH, water and small molecules on oxides, half of them on TiO₂. r²SCAN missed 14 measured shifts between two lines of one element in one sample by 0.30 eV on average, or 11% of their mean size (HSE06 by 0.31 eV and PBEsol by 0.29 eV), and by 1.1 at most, and had the right sign in 14 of the 14 of 0.2 eV or more. It missed 4 distances between lines of unlike elements by 0.34 eV on average, or 0.16% (HSE06 by 0.26 eV and PBEsol by 0.53 eV), and by 0.5 at most. That met our own marks. It had no case like this one, with such a species on this sort of substrate, so these values' errors may be larger. A transition metal's own line in a compound is less sure: r²SCAN missed 6 measured shifts of Ti, Cr, Fe and Co between gases by 0.45 eV on average, or 18% (HSE06 by 0.30 eV). The scale of Hf is set in a metallic crystal, and carries over to other materials less well. On such scales r²SCAN's binding energies of gases were off from measurements by -0.1 to +0.1 eV for Sn, -1.2 to -0.3 eV for Ti, -1.1 to -0.3 eV for Cr, +0.3 to +0.4 eV for Fe and +0.2 to +0.9 eV for Co (at most 0.3%), and no other element was tested. A distance between such a line and another element's has that error too, and shifts between like compounds should be surer. On the molecules by which we chose the PAW files, r²SCAN's shifts differed on average from those of all-electron PySCF, whose whole core relaxes, by 0.04 eV for Hf (2%; 3 molecules; 0.25 eV in the final-state part alone), 0.03 eV for O (2%; 8 molecules; 0.05 eV in the final-state part alone), 0.05 eV for C (1%; 10 molecules; 0.03 eV in the final-state part alone) and 0.18 eV for Si (7%; 6 molecules; 0.11 eV in the final-state part alone). In tests on a few insulators and semiconductors, a line moved by 0.03 eV on average and 0.16 at most with the holes twice as far apart, at the same coverage (21 holes, in PBEsol); by 0.03 eV on average and 0.10 at most with a thicker slab (9 holes, in PBEsol); by 0.01 eV on average and 0.08 at most with a finer k-mesh (15 holes, in PBEsol); by 0.03 eV on average and 0.13 at most with a cutoff of 600 eV and exact projectors (9 holes, in r²SCAN). Between our thin slabs of one compound, the distance of the substrate's own lines from each other varies by up to about 0.4 eV (0.7 in SrTiO₃). No shift of a surface species from a free molecule was checked against measurements, and such a one also has the error of the face's vacuum level. The lines are for this coverage, and include the field of the species in the other cells. In three PBEsol tests outside metals, a quarter of the coverage moved a line by 0.14 to 0.37 eV, or 14 to 27% of the species' change to the vacuum level. A line also depends on its structure: bonds 0.02 Å shorter moved one molecule's Hf 4f by 0.22 eV.", "substrate": {"about": "Its own lines are of a hole on one atom near the clean slab's middle, which is only 7 Å under its outermost atoms, moved by their initial-state shifts to the mean of that element's atoms there.", "binding_energy_eV": {"Si 2p3/2": {"r²SCAN": 107.84, "HSE06": 107.87, "PBEsol": 107.58}, "O 1s": {"r²SCAN": 537.27, "HSE06": 537.23, "PBEsol": 537.22}}, "electronic_permittivity_in_the_slab's_middle_in_r²SCAN": 2.2, "change_of_the_vacuum_level_from_the_clean_face's_in_r²SCAN_eV": 0.17}, "lines": [{"line": "Hf 4f7/2", "atom": "Hf1", "which_is": "Hf in Hf(MeCp)2Me(OMe) (which has no bond to the surface), bonded to O and 11 C", "atoms_like_it_with_itself": 1, "bond_lengths_ang": {"O": [1.94], "C": "2.26 to 2.59"}, "height_over_the_clean_face's_outermost_heavy_atom_ang": 2.1, "binding_energy_eV": {"r²SCAN": 20.11, "HSE06": 19.98, "PBEsol": 19.86}, "shifts": [{"from": "free Hf(MeCp)2Me(OMe)'s Hf bonded to O and 11 C", "eV": {"r²SCAN": -0.72, "HSE06": -0.71, "PBEsol": -0.76}, "initial-state_part_in_r²SCAN_eV": -0.14, "final-state_part_in_r²SCAN_eV": -0.58}], "in_r²SCAN": {"bader_charge_without_and_with_the_hole_e": [2.2, 2.12], "species'_gain_of_bader_electrons_with_the_hole": 0.05, "correction_for_the_hole's_images_already_included_eV": 2.48}}, {"line": "O 1s", "atom": "O2", "which_is": "O in Hf(MeCp)2Me(OMe) (which has no bond to the surface), bonded to C and Hf", "atoms_like_it_with_itself": 1, "bond_lengths_ang": {"C": [1.39], "Hf": [1.94]}, "height_over_the_clean_face's_outermost_heavy_atom_ang": 0.2, "binding_energy_eV": {"r²SCAN": 535.47, "HSE06": 535.38, "PBEsol": 535.61}, "shifts": [{"from": "the substrate's own line", "eV": {"r²SCAN": -1.79, "HSE06": -1.85, "PBEsol": -1.61}, "initial-state_part_in_r²SCAN_eV": -0.95, "final-state_part_in_r²SCAN_eV": -0.84}, {"from": "free Hf(MeCp)2Me(OMe)'s O bonded to C and Hf", "eV": {"r²SCAN": -0.97, "HSE06": -0.97, "PBEsol": -1.01}, "initial-state_part_in_r²SCAN_eV": -0.17, "final-state_part_in_r²SCAN_eV": -0.8}], "in_r²SCAN": {"bader_charge_without_and_with_the_hole_e": [-1.22, -0.72], "species'_gain_of_bader_electrons_with_the_hole": 0.06, "correction_for_the_hole's_images_already_included_eV": 2.39}}, {"line": "C 1s", "atom": "C3", "which_is": "C in Hf(MeCp)2Me(OMe) (which has no bond to the surface), bonded to 3 H and O", "atoms_like_it_with_itself": 1, "bond_lengths_ang": {"H": [1.1, 1.1, 1.1], "O": [1.39]}, "height_over_the_clean_face's_outermost_heavy_atom_ang": -0.9, "binding_energy_eV": {"r²SCAN": 290.38, "HSE06": 290.37, "PBEsol": 290.31}, "shifts": [{"from": "free Hf(MeCp)2Me(OMe)'s C bonded to 3 H and O", "eV": {"r²SCAN": -1.35, "HSE06": -1.34, "PBEsol": -1.39}, "initial-state_part_in_r²SCAN_eV": -0.38, "final-state_part_in_r²SCAN_eV": -0.97}], "in_r²SCAN": {"bader_charge_without_and_with_the_hole_e": [0.56, -0.54], "species'_gain_of_bader_electrons_with_the_hole": 0.06, "correction_for_the_hole's_images_already_included_eV": 2.32}}, {"line": "C 1s", "atom": "C4", "which_is": "C in Hf(MeCp)2Me(OMe) (which has no bond to the surface), bonded to 3 C and Hf", "atoms_like_it_with_itself": 2, "bond_lengths_ang": {"C": [1.41, 1.42, 1.49], "Hf": [2.59]}, "height_over_the_clean_face's_outermost_heavy_atom_ang": 0.9, "binding_energy_eV": {"r²SCAN": 289.1, "HSE06": 289.19, "PBEsol": 289.18}, "shifts": [{"from": "free Hf(MeCp)2Me(OMe)'s C bonded to 3 C and Hf", "eV": {"r²SCAN": -0.9, "HSE06": -0.9, "PBEsol": -0.95}, "initial-state_part_in_r²SCAN_eV": -0.26, "final-state_part_in_r²SCAN_eV": -0.64}], "in_r²SCAN": {"bader_charge_without_and_with_the_hole_e": [-0.07, -1.25], "species'_gain_of_bader_electrons_with_the_hole": 0.04, "range_of_the_like_atoms'_initial-state_shifts_from_this_one_eV": [0.0, 0.11], "correction_for_the_hole's_images_already_included_eV": 2.44}}, {"line": "C 1s", "atom": "C5", "which_is": "C in Hf(MeCp)2Me(OMe) (which has no bond to the surface), bonded to H, 2 C and Hf", "atoms_like_it_with_itself": 8, "bond_lengths_ang": {"H": [1.08], "C": [1.4, 1.42], "Hf": [2.53]}, "height_over_the_clean_face's_outermost_heavy_atom_ang": 3.1, "binding_energy_eV": {"r²SCAN": 289.0, "HSE06": 289.08, "PBEsol": 289.05}, "shifts": [{"from": "free Hf(MeCp)2Me(OMe)'s C bonded to H, 2 C and Hf (the mean of 8 such atoms, at 289.80 eV in r²SCAN, which lie from 289.61 to 289.94)", "eV": {"r²SCAN": -0.81, "HSE06": -0.8, "PBEsol": -0.85}, "initial-state_part_in_r²SCAN_eV": -0.25, "final-state_part_in_r²SCAN_eV": -0.56}], "in_r²SCAN": {"bader_charge_without_and_with_the_hole_e": [-0.15, -1.28], "species'_gain_of_bader_electrons_with_the_hole": 0.05, "range_of_the_like_atoms'_initial-state_shifts_from_this_one_eV": [-0.19, 0.21], "correction_for_the_hole's_images_already_included_eV": 2.5}}, {"line": "C 1s", "atom": "C6", "which_is": "C in Hf(MeCp)2Me(OMe) (which has no bond to the surface), bonded to 3 H and Hf", "atoms_like_it_with_itself": 1, "bond_lengths_ang": {"H": [1.09, 1.09, 1.1], "Hf": [2.26]}, "height_over_the_clean_face's_outermost_heavy_atom_ang": 2.9, "binding_energy_eV": {"r²SCAN": 287.47, "HSE06": 287.52, "PBEsol": 287.57}, "shifts": [{"from": "free Hf(MeCp)2Me(OMe)'s C bonded to 3 H and Hf", "eV": {"r²SCAN": -0.7, "HSE06": -0.69, "PBEsol": -0.74}, "initial-state_part_in_r²SCAN_eV": -0.11, "final-state_part_in_r²SCAN_eV": -0.59}], "in_r²SCAN": {"bader_charge_without_and_with_the_hole_e": [-0.38, -1.21], "species'_gain_of_bader_electrons_with_the_hole": 0.04, "correction_for_the_hole's_images_already_included_eV": 2.52}}, {"line": "C 1s", "atom": "C7", "which_is": "C in Hf(MeCp)2Me(OMe) (which has no bond to the surface), bonded to 3 H and C", "atoms_like_it_with_itself": 1, "bond_lengths_ang": {"H": [1.09, 1.09, 1.09], "C": [1.49]}, "height_over_the_clean_face's_outermost_heavy_atom_ang": -0.5, "binding_energy_eV": {"r²SCAN": 289.1, "HSE06": 289.12, "PBEsol": 289.06}, "shifts": [{"from": "free Hf(MeCp)2Me(OMe)'s C bonded to 3 H and C (the one at 290.54 eV in r²SCAN, 1.50 Å from its heavy neighbour)", "eV": {"r²SCAN": -1.44, "HSE06": -1.43, "PBEsol": -1.47}, "initial-state_part_in_r²SCAN_eV": -0.56, "final-state_part_in_r²SCAN_eV": -0.88}], "in_r²SCAN": {"bader_charge_without_and_with_the_hole_e": [0.03, -1.12], "species'_gain_of_bader_electrons_with_the_hole": 0.04, "correction_for_the_hole's_images_already_included_eV": 2.34}}, {"line": "C 1s", "atom": "C8", "which_is": "C in Hf(MeCp)2Me(OMe) (which has no bond to the surface), bonded to 3 H and C", "atoms_like_it_with_itself": 1, "bond_lengths_ang": {"H": [1.09, 1.09, 1.09], "C": [1.49]}, "height_over_the_clean_face's_outermost_heavy_atom_ang": 2.2, "binding_energy_eV": {"r²SCAN": 289.68, "HSE06": 289.71, "PBEsol": 289.64}, "shifts": [{"from": "free Hf(MeCp)2Me(OMe)'s C bonded to 3 H and C", "eV": {"r²SCAN": -0.77, "HSE06": -0.75, "PBEsol": -0.81}, "initial-state_part_in_r²SCAN_eV": -0.11, "final-state_part_in_r²SCAN_eV": -0.66}], "in_r²SCAN": {"bader_charge_without_and_with_the_hole_e": [0.04, -1.13], "species'_gain_of_bader_electrons_with_the_hole": 0.04, "correction_for_the_hole's_images_already_included_eV": 2.48}}], "agreement_of_the_functionals": {"shifts_whose_sign_they_agree_on": 9, "shifts_whose_sign_they_disagree_on": 0, "their_mean_span": "0.07 eV, or 7% of the shifts' mean size"}, "clean_face's_top_atoms'_binding_energies_in_r²SCAN_eV": ["C bonded to 3 H and Si, 0.0 Å deep: 289.00", "O bonded to H and Si, 3.3 Å deep: 537.76", "O bonded to 2 Si, 2.7 Å deep: 536.72", "C bonded to 3 H and Si, 0.8 Å deep: 288.84", "C bonded to 3 H and Si, 1.9 Å deep: 288.60"], "structure": {"about": "In Å, with z along the outward normal. The atoms with lines are numbered, and the rest of the species and the slab's nearest atoms follow.", "cell_ang": [[12.857, 0.0, 0.0], [-2.052, 12.692, 0.0], [0.0, 0.0, 26.0]], "atoms": ["Hf1 0.00 0.00 0.00", "O2 -0.08 0.64 -1.83", "C3 -0.70 1.16 -2.96", "C4 1.44 -1.83 -1.13", "C5 1.94 -1.24 1.04", "C6 1.23 1.70 0.85", "C7 1.51 -1.97 -2.62", "C8 -2.18 2.86 0.11", "C -2.51 0.29 -0.14", "C -2.05 1.44 0.56", "C -1.51 0.99 1.79", "C -1.64 -0.41 1.86", "C -2.24 -0.85 0.65", "H -2.95 0.30 -1.12", "H -1.33 3.46 0.43", "H -3.08 3.31 0.53", "H -2.26 2.93 -0.97", "H -1.07 1.63 2.54", "H -1.33 -1.03 2.68", "H -2.48 -1.87 0.39", "C 0.50 -2.45 -0.26", "C 2.30 -1.06 -0.32", "C 0.84 -2.12 1.08", "H -0.29 -3.12 -0.57", "H 1.05 -2.89 -2.96", "H 2.55 -1.97 -2.95", "H 1.01 -1.14 -3.13", "H 3.09 -0.43 -0.69", "H 2.43 -0.79 1.89", "H 0.35 -2.48 1.96", "H 2.18 1.77 0.31", "H 0.72 2.66 0.73", "H 1.47 1.59 1.91", "H -0.06 1.90 -3.44", "H -1.66 1.64 -2.72", "H -0.91 0.36 -3.69", "H 0.32 -4.72 -2.16", "H 2.49 0.51 -3.08", "H -4.16 0.52 -2.98", "H -1.63 -1.38 -2.33", "H -1.38 -1.93 -3.99", "H 0.93 3.20 -1.72", "H 0.80 0.66 -5.32", "H 5.34 0.36 -1.05", "H -2.65 3.89 -3.17", "H 5.00 -1.05 -2.06", "H -0.49 4.11 -2.22", "O 1.16 -0.23 -5.42", "H -3.97 4.36 -2.11", "H 2.91 1.90 -2.09", "H -1.73 -3.10 -2.72", "O 1.27 3.77 -4.73", "H -3.42 0.28 -4.56", "C -1.97 -2.10 -3.08", "H 2.67 2.10 -3.83", "C 0.58 4.19 -2.01", "H -4.78 -1.98 -1.18", "C 5.51 -0.08 -2.04", "H -0.35 -5.89 -1.02", "H 0.71 4.85 -1.15"]}, "run_times": ["the ground state of a slab in VASP, in PBEsol and then r²SCAN and then HSE06, with its answer to a field (196 atoms): 2,217 s on 16 vCPUs (Intel Xeon).", "a core hole of a slab in VASP, in PBEsol and then r²SCAN and then HSE06, 8 runs (196 atoms): 1,413 to 2,048 s each on 16 vCPUs (AMD EPYC, Intel Xeon)."]}